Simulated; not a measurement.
{"title": "Ordered monolayers of R–PO(OH)₂ (R = ethyl) on bare monoclinic WO₃(001)", "method": "Plane-wave PAW DFT in VASP 6.6.1, at 0 K with no vibrations. rev-vdW-DF2 relaxed the structures, and r²SCAN+rVV10, optB88-vdW and BEEF-vdW are single points on those. The three vdW-DFs use VASP's recommended PAW datasets at 500 eV, and r²SCAN+rVV10 harder ones at 600 eV. The single points have real-space projectors, a dipole correction and on a metal a finer mesh of k-points than the relaxations. Smearing is Gaussian, of 0.15 eV on a metal and otherwise 0.03, and energies are extrapolated to none. At each density, rigid molecules with extended chains were packed from random starts, the learned potential PET-MAD-S with D3 relaxed and varied the best of those, and DFT relaxed the lowest few. The free molecule is the lowest of up to four conformers, with its chain extended. A second search on the potential began from the lowest arrangements of the heads and their protons that it had found with ethyl tails.", "known_errors": "This kind of calculation missed our marks against measured monolayers, each of which was compared at its measured density, or else at the one with the lowest energy per molecule. For 33 layers the change of work function was off by 0.5 to 0.6 eV (69 to 87%, by the functional), mostly too negative, which is about as poor as guessing one value. Only 8 of those were measured from a clean face, and there rev-vdW-DF2 was off by 0.4 eV (56%). The tilts of 22 were off by 23° (109%), mostly too large. The thicknesses of 13 were off by 18%, and the densities of 18 by 19%, both mostly too small. The energies are unchecked. A second, harder search of 55 random layers found a packing over 0.1 eV lower for 3 of them, by up to 0.3 eV (16%). It moved their changes of work function, which depend strongly on the packing, by about 0.14 eV (12%) on average, and by up to 1.6 eV. Finer k-points moved 16 layers' energies by at most 0.02 eV (0.3% on average). The layer is a perfect crystal with at most three molecules in its cell, on a flat face. So small a cell can space the heads unevenly, which overstates a layer's crowding. A real layer has disordered chains, domains and pinholes, and may rebuild the face, as thiolates do on Cu, Ag and Au by binding adatoms. The search started from the stated form of the head, with acidic protons free to move, so another form may be lower. No barrier to forming the layer, or to its falling apart, was calculated. The energies leave out the entropy that a gas loses on binding, and any solvent, so they don't by themselves say which density forms. ", "face": {"name": "bare monoclinic WO₃(001)", "made": "The slab was cut from the bulk crystal, with 4 layers of octahedra, of which the lowest 2 are held. Half of the outer W keep their upright O. Its back is bare and relaxed. It keeps the lattice constants of r²SCAN+rVV10, and was relaxed again in each layer's own cell.", "caveat": "The crystal's relaxed lattice is up to 2.5% from the measured one (Acta Cryst. B 25, 1420), and the slab's W planes lie 3 to 4% further apart than in that relaxed crystal."}, "molecule": {"formula": "C₂H₇O₃P", "smiles": "OP(=O)(O)CC", "R": "ethyl"}, "equation": "R–PO(OH)₂ → RPO₃H* + H*", "notation": "* marks what is on the face, and a negative energy is downhill from the clean face and the gas. The H* is on one of the face's anions. A tilt is from the face's normal, and the thickness runs from the clean face's highest atom to each molecule's highest, both other than H, and is averaged over the cell's molecules. The change of work function is that of the vacuum level over the face, against that under the slab. It leaves out band bending.", "layers": [{"molecules_per_nm²": 3.69, "area_per_molecule_Å²": 27.1, "molecules_in_the_cell": 2, "k_points": "2×2", "energy_of_the_equation_per_molecule_eV": {"rev-vdW-DF2": -2.1, "r²SCAN+rVV10": -2.25, "optB88-vdW": -2.31, "BEEF-vdW": -1.43}, "energy_per_area_in_rev-vdW-DF2_eV_per_nm²": -7.8, "change_of_work_function_eV": {"rev-vdW-DF2": -1.81, "r²SCAN+rVV10": -1.83, "optB88-vdW": -1.82, "BEEF-vdW": -1.82}, "thickness_Å": 2.9, "each_molecule's_bonds_to_the_face_Å": ["O–W 2.19", "O–W 2.18"], "packings_relaxed_with_the_potential": 455, "DFT's_other_packings_above_it_eV_per_molecule": [0.01, 0.01], "doubts": ["Some of these results are doubtful; see the notes after them."], "notes_on_the_results": {"doubts": ["Protons moved as it relaxed. In each cell the molecules have given none to the face, where by the equation they give 2. The values are of the relaxed structure."]}}, {"molecules_per_nm²": 1.84, "area_per_molecule_Å²": 54.2, "molecules_in_the_cell": 1, "k_points": "2×2", "energy_of_the_equation_per_molecule_eV": {"rev-vdW-DF2": -2.12, "r²SCAN+rVV10": -2.26, "optB88-vdW": -2.3, "BEEF-vdW": -1.56}, "energy_per_area_in_rev-vdW-DF2_eV_per_nm²": -3.9, "change_of_work_function_eV": {"rev-vdW-DF2": -1.17, "r²SCAN+rVV10": -1.18, "optB88-vdW": -1.17, "BEEF-vdW": -1.17}, "thickness_Å": 2.1, "each_molecule's_bonds_to_the_face_Å": ["O–W 2.13"], "packings_relaxed_with_the_potential": 237, "DFT's_other_packings_above_it_eV_per_molecule": [0.0, 0.01], "doubts": ["Some of these results are doubtful; see the notes after them."], "notes_on_the_results": {"doubts": ["Protons moved as it relaxed. In each cell the molecules have given none to the face, where by the equation they give 1. The values are of the relaxed structure."]}}], "between_the_densities": {"molecules_per_nm²_with_the_lowest_energy_per_molecule": {"rev-vdW-DF2": 1.84, "r²SCAN+rVV10": 1.84, "optB88-vdW": 3.69, "BEEF-vdW": 1.84}, "one_density_is_within_0.05_eV_of_the_lowest_in_every_method": true, "energy_of_each_added_molecule_eV": {"from 1.84 to 3.69 per nm²": {"rev-vdW-DF2": -2.1, "r²SCAN+rVV10": -2.2, "optB88-vdW": -2.3, "BEEF-vdW": -1.3}}, "note": "An added molecule's energy is a small difference between two layers, which magnifies their errors several times."}, "structure_of_one_layer": {"molecules_per_nm²": 3.69, "cell_Å": [[5.187, 5.208, 0.0], [-5.229, 5.208, 0.0], [0.0, 0.0, 42.0]], "atoms_Å": ["O -0.80 6.32 1.00 held", "O -1.10 1.44 1.01 held", "O 2.88 4.85 2.70 held", "O -2.56 7.49 2.78 held", "O -4.86 5.13 2.78 held", "W 4.05 6.33 2.66 held", "W -1.08 6.26 2.66 held", "O -2.29 4.81 2.75 held", "O 0.05 7.77 3.19 held", "W -3.74 3.76 3.41 held", "W 1.56 3.66 3.41 held", "O 0.37 5.11 3.17 held", "O 2.63 7.51 3.17 held", "O 0.11 2.53 3.24 held", "O 4.07 5.95 4.96 held", "O -1.42 6.23 4.98 held", "O 1.92 3.69 5.10 held", "O -3.69 4.07 5.10 held", "O 0.40 7.39 6.67 held", "O -2.21 2.54 6.73 held", "O 0.05 4.71 6.72 held", "W -1.01 6.20 6.66 held", "W -1.07 1.10 6.66 held", "O 0.46 2.13 6.73 held", "O 2.63 5.15 7.22 held", "W 1.60 3.62 7.29 held", "W -3.71 3.69 7.29 held", "O -0.02 9.96 7.22 held", "O -2.19 7.70 7.23 held", "O -2.53 5.11 7.28 held", "O -0.68 6.24 8.86 held", "O -0.98 1.37 8.87 held", "O 1.50 8.45 9.00", "O 1.20 3.57 9.01", "O 3.14 4.64 10.53", "O -2.56 7.24 10.65", "O -4.62 5.13 10.64", "W 4.22 6.15 10.59", "W -1.02 6.17 10.60", "O -2.03 4.59 10.62", "O 0.02 7.74 11.12", "W 1.60 8.75 11.15", "W 1.59 3.59 11.15", "O 0.57 5.15 11.09", "O 2.67 7.22 11.10", "O 0.09 2.49 11.20", "O 4.21 5.80 12.76", "O -1.28 6.07 12.78", "O 2.02 3.60 12.87", "O -3.50 3.90 12.88", "O 0.64 7.17 14.44", "O -1.95 2.47 14.55", "O 0.15 4.51 14.57", "W -0.86 6.07 14.50", "W 4.31 6.15 14.50", "O 0.71 1.92 14.49", "O 2.74 5.09 15.02", "W 1.77 3.49 15.02", "W 1.66 8.74 15.02", "O 0.10 9.75 14.96", "O -1.93 7.65 14.96", "O -2.43 5.05 15.09", "O 1.65 8.33 16.75", "O 1.42 3.37 16.76", "O 4.70 -1.16 18.09", "P 4.35 0.38 18.01", "O 4.71 0.96 16.66", "O 5.16 1.12 19.17", "C 2.65 0.55 18.50", "C 2.34 -0.10 19.86", "H 6.14 1.12 18.98", "H 2.05 0.10 17.69", "H 2.42 1.63 18.50", "H 2.45 -1.19 19.82", "H 1.31 0.14 20.16", "H 3.01 0.28 20.65", "O -0.72 1.21 16.66", "P -1.29 0.84 18.01", "O -2.83 1.18 18.09", "O -0.56 1.63 19.17", "C -1.11 -0.88 18.47", "C -1.77 -1.20 19.82", "H -0.56 2.61 18.99", "H -0.03 -1.09 18.47", "H -1.55 -1.47 17.65", "H -1.41 -0.53 20.62", "H -1.52 -2.23 20.11", "H -2.86 -1.12 19.76", "H 5.55 -1.45 17.48", "H 2.05 7.22 17.48"]}, "run_times": ["rev-vdW-DF2 relaxation of a molecule in VASP, with the learned potential PET-MAD-S choosing the steps, 4 runs (13 atoms): 267 to 463 s each on 32 vCPUs (AMD EPYC, Intel Xeon).", "single points of a molecule in VASP, in rev-vdW-DF2, optB88-vdW, BEEF-vdW (13 atoms): 203 s on 32 vCPUs (Intel Xeon).", "single points of a molecule in VASP, in r²SCAN+rVV10 (13 atoms): 279 s on 32 vCPUs (AMD EPYC).", "search over packings with the learned potential PET-MAD-S and D3, 9 runs (90 atoms): 503 to 1,329 s each on 32 vCPUs (AMD EPYC, Intel Xeon).", "rev-vdW-DF2 relaxation in VASP, with the learned potential PET-MAD-S choosing the steps, 9 runs (64 to 90 atoms): 776 to 6,515 s each on 32 vCPUs (AMD EPYC, Intel Xeon).", "single points in VASP, in rev-vdW-DF2, optB88-vdW, BEEF-vdW, 3 runs (64 to 90 atoms): 479 to 827 s each on 32 vCPUs (AMD EPYC, Intel Xeon).", "single points in VASP, in r²SCAN+rVV10, 3 runs (64 to 90 atoms): 677 to 1,199 s each on 32 vCPUs (AMD EPYC, Intel Xeon).", "single points in VASP, in rev-vdW-DF2, with spin, 2 runs (77 to 90 atoms): 456 to 580 s each on 32 vCPUs (AMD EPYC).", "search over packings with the learned potential PET-MAD-S and D3, 9 runs (77 atoms): 427 to 837 s each on 16 vCPUs (AMD EPYC)."]}